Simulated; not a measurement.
{"formula": "Y2TaPt9", "space_group": "P4/mmm", "property": "orbital make-up of the electronic states", "method": {"name": "r²SCAN, with Löwdin's projections of the states", "program": "our DFT code", "known_error": "In our tests on 61 crystals, our DFT code and VASP agreed within 0.05 eV on a centre and 1 point on a share nine times in ten, but another choice of orbitals often changes a share by 10 to 60% of itself, and typically moves a centre by 0.1 eV, or by 0.3 for an early metal's d and 0.7 for a metal's p."}, "notes": ["Our DFT code projects the states on free atoms' orbitals, made orthogonal by Löwdin's method, and our own script averages over energy, so counts and shares are approximate.", "A shell's centre is the mean energy of the middle 80% of its filled states, over all its element's atoms, and its marks are the means around their 10% and 90% points. Its count includes its share of the bonds, so a formally empty shell has one too.", "Energies are from the Fermi level, and states are counted down to −12 eV, or −17 for Y 4d and Ta 5d. A shell may have gaps between its marks, so its centre is a mean and needn't be a level. Weight in a distant band can pull a mark far out, and the centre too.", "Densities of states are of both spins, and are converged to about 5%, except beside narrow peaks and in dips. Those at the Fermi level are averaged over about 0.1 eV, so beside a steep edge they take in its tail.", "The rest of the states lies in shells that aren't named, such as most elements' outer s, or in no orbital, as between the atoms. Most metals' empty p shells aren't projected on, so their neighbours' counts and shares take in part of that weight.", "The d shell of Y is wide enough to take in part of the neighbours' states, so its weight in the filled states and at the Fermi level can be too high.", "These states are calculated without spin–orbit coupling, which would split Pt 5d and Ta 5d."], "values": {"filled_shells": {"Y 4d": {"electrons_per_atom": 2.2, "centre_eV": -3.49, "lower_mark_eV": -5.8, "upper_mark_eV": -0.9}, "Ta 5d": {"electrons_per_atom": 3.7, "centre_eV": -4.12, "lower_mark_eV": -6.6, "upper_mark_eV": -1.1}, "Pt 5d": {"electrons_per_atom": 9.0, "centre_eV": -3.41, "lower_mark_eV": -5.7, "upper_mark_eV": -1.2}}, "states_at_the_fermi_level_per_eV_per_atom": 0.3, "mean_states_per_eV_per_atom_in_ranges_from_the_fermi_level": {"−1.5 to 0 eV": 0.73, "−0.3 to 0 eV": 0.5, "0 to 0.3 eV": 0.18, "0 to 1.5 eV": 0.34}, "shares_at_the_fermi_level_percent": {"Pt 5d": 80, "Ta 5d": 4, "Y 4d": 4, "the rest": 13}, "states_at_the_fermi_level_per_eV_per_atom_of_its_element": {"Y 4d": 0.068, "Ta 5d": 0.15, "Pt 5d": 0.32}}, "structure": {"cell": {"a": 4.052, "c": 12.168}, "sites": [["Y", "2g", 0, 0, 0.333], ["Ta", "1a", 0, 0, 0], ["Pt", "1c", 0.5, 0.5, 0], ["Pt", "2e", 0, 0.5, 0.5], ["Pt", "2h", 0.5, 0.5, 0.3269], ["Pt", "4i", 0, 0.5, 0.1538]], "relaxed_in": "r²SCAN", "starting_structure": "a calculated one from the Alexandria database"}, "ground_state": {"method": "r²SCAN", "program": "our DFT code", "energy_above_hull_meV_per_atom": 0, "magnetic_order": "none"}, "notes_on_the_results": {"notes": ["Within 1.5 eV of the Fermi level the density of states, per eV and atom and averaged over about 0.1 eV, is highest (1.11) at the upper end of that range. Within 1.5 eV of the Fermi level it is lowest (0.035) at +0.55 eV."]}, "run_times": {"this_property": ["Our DFT code, r²SCAN single point with density of states (12 atoms, 243 k-points, 1,536-point k-mesh for the density of states): 23 s on 16 vCPUs (AMD EPYC)."]}}